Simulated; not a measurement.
{"formula": "RbLaTeSe", "space_group": "R3m", "property": "electric field gradients and quadrupole couplings", "method": {"name": "r²SCAN+rVV10", "program": "dft", "known_error": "In our tests on 74 crystals, 83 quadrupole couplings of various elements lay typically 10% from the measured ones, and within 25% four times in five, though small ones can be far off."}, "notes": ["The gradients are for atoms at rest. Vzz is the tensor's principal value of largest size. A coupling is the size of eQVzz/h, for the isotope's tabulated quadrupole moment Q (Stone, IAEA, INDC(NDS)-0833, 2021).", "Spin–orbit coupling is left out, which can move the gradients at and beside Te. In our tests it moved some heavy elements' by next to nothing, and Bi's in Bi₂Se₃ by over half.", "The remaining notes are on the crystal's structure and ground state.", "The gap in r²SCAN+rVV10 is typically 20 to 30% too narrow, by our tests.", "With spin–orbit coupling a gap in r²SCAN+rVV10 is usually too narrow, so it needn't be nearer the real one than the gap without."], "values": {"sites": {"Rb": {"Vzz_1e21_V_per_m2": -3.03, "asymmetry": 0.0, "isotope": "87Rb", "quadrupole_coupling_size_MHz": 9.77, "highest_NQR_line_MHz": 4.88}, "La": {"Vzz_1e21_V_per_m2": 3.63, "asymmetry": 0.0, "Vzz_axis": "along c", "isotope": "139La", "quadrupole_coupling_size_MHz": 18.1, "highest_NQR_line_MHz": 3.87}, "Te": {"Vzz_1e21_V_per_m2": 1.72, "asymmetry": 0.0}, "Se": {"Vzz_1e21_V_per_m2": -0.08, "asymmetry": 0.0}}}, "structure": {"cell": {"a": 4.567, "c": 24.503}, "sites": [["Rb", "3a", 0, 0, 0], ["La", "3a", 0, 0, 0.4903], ["Te", "3a", 0, 0, 0.2328], ["Se", "3a", 0, 0, 0.7613]], "relaxed_in": "r²SCAN+rVV10", "starting_structure": "a calculated one from the Open Quantum Materials Database"}, "ground_state": {"method": "r²SCAN+rVV10", "program": "dft", "energy_above_hull_meV_per_atom": 11, "magnetic_order": "none"}, "run_times": {"this_property": ["r²SCAN+rVV10 single point with electric field gradients (4 atoms, 256 k-points): 18 s on 4 vCPUs (Intel Xeon)."]}}